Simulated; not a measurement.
{"series": "Crystals of Sc with 3 ligands bound by 2 O", "what_changes": "the ligands, or the crystal's form", "about": "These values are gathered from the members' own records, and the series may have further members that aren't given here. A pair of members is compared in the methods that have both. The methods disagree on it if two put it in opposite orders, each by more than any stated margin, and it's otherwise too close to tell if one is within that margin. Signs are counted likewise. A percentage is null where the mean size is within the margin. Agreement between methods doesn't show that they're right.", "quantities": [{"quantity": "the static energy of sublimation, in kJ/mol", "methods_and_checks": ["Plane-wave PAW DFT in VASP 6.6.1, at 520 eV, without spin–orbit coupling. rev-vdW-DF2 relaxed the crystal, with its cell and in its starting symmetry unless a mode at Γ proved clearly unstable, and the free molecule. r²SCAN-D4, r²SCAN+rVV10 and, in all but the dearest crystals, PBE0-D4 are single points on those structures. The compound is taken to stay this crystal and to evaporate whole: melting, other crystal forms, the loss of a ligand and decomposition weren't calculated, so a value doesn't show that it can be sublimed. In a check against measurements, rev-vdW-DF2 met our marks for enthalpies and temperatures, but missed our mark for changes between like compounds. They're mostly halides, carbonyls, cyclopentadienyls and β-diketonates, with no amide or alkoxide. Some vibrations, single points and gases' shapes were redone after its first scores. On 69 measured crystals the enthalpy's mean error was 13% in rev-vdW-DF2, 13% in r²SCAN-D4, 19% in r²SCAN+rVV10 and 11% in PBE0-D4, with biases of +8%, +3%, +17% and +3%. Part of that is the measurements', as two of one compound differ by 13% on average, in the 39 that have several. In rev-vdW-DF2 the change between 92 like pairs was off by 14 kJ/mol (81% of its mean size), with the right sign in 40 of the 53 changes of 10 kJ/mol or more. On 29, the kelvins at which a measured pressure is reached were off by 8%, 12%, 8% and 12%, in that order of methods, and the pressures by a mean 1.0, 1.6, 1.0 and 1.7 powers of ten. For the 16 metal-organics, hypothetical packings included, log10 of the calculated pressure over the measured one averaged +1.2, +1.9, +0.1 and +2.4, and 9 M(acac)3's entropies of sublimation were 12 to 20% too high, which r²SCAN+rVV10's high enthalpies offset. Hypothetical packings were off by 24% in 25 enthalpies and 15% in 6 temperatures, in rev-vdW-DF2. The worst temperature, ZrBr4's, was off by -44%."], "members": [{"member": "Sc(acac)3 (acac is CC(=O)C=C(C)[O-]) in Pbca, hypothetical, packed as its analogue in COD 2206240", "note": "Free Sc(acac)3 has 2 modes under 15 cm⁻¹ in size. Unless it's only a group's turning, such a mode swings too far in the harmonic model, and each may overstate the pressure two to four times.", "rev-vdW-DF2": 142.3, "r²SCAN-D4": 134.0, "r²SCAN+rVV10": 148.8, "PBE0-D4": 130.5}, {"member": "Sc(C5H7O3)3 (C5H7O3 is COC(=O)C=C(C)[O-]) in P-1, hypothetical, packed as its analogue in COD 2224525", "rev-vdW-DF2": 137.6, "r²SCAN-D4": 128.6, "r²SCAN+rVV10": 144.8, "PBE0-D4": 125.5}, {"member": "Sc(C7H9O2)3 (C7H9O2 is CC(=O)C1=C([O-])CCC1) in P2_1/c, hypothetical, packed as its analogue in COD 2234989", "rev-vdW-DF2": 188.9, "r²SCAN-D4": 174.5, "r²SCAN+rVV10": 196.1, "PBE0-D4": 168.2}, {"member": "Sc(C9H15O2)3 (C9H15O2 is CCCCC(C(C)=O)=C(C)[O-]) in P-1, hypothetical, packed as its analogue in COD 4345632", "rev-vdW-DF2": 195.3, "r²SCAN-D4": 175.3, "r²SCAN+rVV10": 200.8, "PBE0-D4": 165.6}, {"member": "Sc(C8H13O3)3 (C8H13O3 is CC([O-])=CC(=O)OC(C)(C)C) in P2_1/c, hypothetical, packed as its analogue in COD 2011456", "rev-vdW-DF2": 161.3, "r²SCAN-D4": 143.0, "r²SCAN+rVV10": 166.8, "PBE0-D4": 136.7}, {"member": "Sc(thd)3 (thd is CC(C)(C)C(=O)C=C([O-])C(C)(C)C) in C2/c, COD 4110801", "note": "Free Sc(thd)3 has 2 modes under 15 cm⁻¹ in size. Unless it's only a group's turning, such a mode swings too far in the harmonic model, and each may overstate the pressure two to four times.", "rev-vdW-DF2": 157.3, "r²SCAN-D4": 139.1, "r²SCAN+rVV10": 162.8, "PBE0-D4": 132.1}, {"member": "Sc(hfac)3 (hfac is FC(F)(F)C(=O)C=C([O-])C(F)(F)F) in P-3, hypothetical, packed as its analogue in COD 2225244", "note": "Free Sc(hfac)3 has 6 modes under 15 cm⁻¹ in size. Unless it's only a group's turning, such a mode swings too far in the harmonic model, and each may overstate the pressure two to four times.", "rev-vdW-DF2": 126.9, "r²SCAN-D4": 130.2, "r²SCAN+rVV10": 160.6, "PBE0-D4": 111.4}], "agreement": {"margin": 2.0, "all methods": {"on_each_member's_sign": {"agree": 7, "disagree": 0}, "on_each_pair's_order": {"agree": 17, "disagree": 3, "too_close_to_tell": 1}}, "r²SCAN-D4 against rev-vdW-DF2": {"on_each_member's_sign": {"agree": 7, "disagree": 0}, "on_each_pair's_order": {"agree": 19, "disagree": 0, "too_close_to_tell": 2}, "mean_difference": -12.1, "mean_absolute_difference_as_percent_of_the_mean_size": 8.2, "mean_absolute_difference_in_changes_between_members_as_percent_of_their_mean_size": 30.3}, "r²SCAN+rVV10 against rev-vdW-DF2": {"on_each_member's_sign": {"agree": 7, "disagree": 0}, "on_each_pair's_order": {"agree": 19, "disagree": 2}, "mean_difference": 10.2, "mean_absolute_difference_as_percent_of_the_mean_size": 6.4, "mean_absolute_difference_in_changes_between_members_as_percent_of_their_mean_size": 27.4}, "PBE0-D4 against rev-vdW-DF2": {"on_each_member's_sign": {"agree": 7, "disagree": 0}, "on_each_pair's_order": {"agree": 19, "disagree": 1, "too_close_to_tell": 1}, "mean_difference": -19.9, "mean_absolute_difference_as_percent_of_the_mean_size": 12.6, "mean_absolute_difference_in_changes_between_members_as_percent_of_their_mean_size": 27.2}}}, {"quantity": "the temperature at which the crystal's vapour pressure is 133 Pa, in K", "methods_and_checks": ["Plane-wave PAW DFT in VASP 6.6.1, at 520 eV, without spin–orbit coupling. rev-vdW-DF2 relaxed the crystal, with its cell and in its starting symmetry unless a mode at Γ proved clearly unstable, and the free molecule. r²SCAN-D4, r²SCAN+rVV10 and, in all but the dearest crystals, PBE0-D4 are single points on those structures. The compound is taken to stay this crystal and to evaporate whole: melting, other crystal forms, the loss of a ligand and decomposition weren't calculated, so a value doesn't show that it can be sublimed. Every method shares rev-vdW-DF2's harmonic vibrations. The crystal has no thermal expansion or disorder, which overstates the entropy of sublimation and the pressure. The gas is ideal, with one conformer and any mirror image. Above its melting point the real pressure is the liquid's, which is lower. In a check against measurements, rev-vdW-DF2 met our marks for enthalpies and temperatures, but missed our mark for changes between like compounds. They're mostly halides, carbonyls, cyclopentadienyls and β-diketonates, with no amide or alkoxide. Some vibrations, single points and gases' shapes were redone after its first scores. On 69 measured crystals the enthalpy's mean error was 13% in rev-vdW-DF2, 13% in r²SCAN-D4, 19% in r²SCAN+rVV10 and 11% in PBE0-D4, with biases of +8%, +3%, +17% and +3%. Part of that is the measurements', as two of one compound differ by 13% on average, in the 39 that have several. In rev-vdW-DF2 the change between 92 like pairs was off by 14 kJ/mol (81% of its mean size), with the right sign in 40 of the 53 changes of 10 kJ/mol or more. On 29, the kelvins at which a measured pressure is reached were off by 8%, 12%, 8% and 12%, in that order of methods, and the pressures by a mean 1.0, 1.6, 1.0 and 1.7 powers of ten. For the 16 metal-organics, hypothetical packings included, log10 of the calculated pressure over the measured one averaged +1.2, +1.9, +0.1 and +2.4, and 9 M(acac)3's entropies of sublimation were 12 to 20% too high, which r²SCAN+rVV10's high enthalpies offset. Hypothetical packings were off by 24% in 25 enthalpies and 15% in 6 temperatures, in rev-vdW-DF2. The worst temperature, ZrBr4's, was off by -44%."], "members": [{"member": "Sc(acac)3 (acac is CC(=O)C=C(C)[O-]) in Pbca, hypothetical, packed as its analogue in COD 2206240", "note": "Free Sc(acac)3 has 2 modes under 15 cm⁻¹ in size. Unless it's only a group's turning, such a mode swings too far in the harmonic model, and each may overstate the pressure two to four times.", "rev-vdW-DF2": 409.0, "r²SCAN-D4": 384.0, "r²SCAN+rVV10": 429.0, "PBE0-D4": 374.0}, {"member": "Sc(thd)3 (thd is CC(C)(C)C(=O)C=C([O-])C(C)(C)C) in C2/c, COD 4110801", "note": "Free Sc(thd)3 has 2 modes under 15 cm⁻¹ in size. Unless it's only a group's turning, such a mode swings too far in the harmonic model, and each may overstate the pressure two to four times.", "rev-vdW-DF2": 439.0, "r²SCAN-D4": 386.0, "r²SCAN+rVV10": 454.0, "PBE0-D4": 366.0}, {"member": "Sc(hfac)3 (hfac is FC(F)(F)C(=O)C=C([O-])C(F)(F)F) in P-3, hypothetical, packed as its analogue in COD 2225244", "note": "Free Sc(hfac)3 has 6 modes under 15 cm⁻¹ in size. Unless it's only a group's turning, such a mode swings too far in the harmonic model, and each may overstate the pressure two to four times.", "rev-vdW-DF2": 320.0, "r²SCAN-D4": 329.0, "r²SCAN+rVV10": 410.0, "PBE0-D4": 279.0}], "agreement": {"margin": 5.0, "all methods": {"on_each_member's_sign": {"agree": 3, "disagree": 0}, "on_each_pair's_order": {"agree": 2, "disagree": 1}}, "r²SCAN-D4 against rev-vdW-DF2": {"on_each_member's_sign": {"agree": 3, "disagree": 0}, "on_each_pair's_order": {"agree": 2, "disagree": 0, "too_close_to_tell": 1}, "mean_difference": -23.0, "mean_absolute_difference_as_percent_of_the_mean_size": 7.4, "mean_absolute_difference_in_changes_between_members_as_percent_of_their_mean_size": 52.1}, "r²SCAN+rVV10 against rev-vdW-DF2": {"on_each_member's_sign": {"agree": 3, "disagree": 0}, "on_each_pair's_order": {"agree": 3, "disagree": 0}, "mean_difference": 41.7, "mean_absolute_difference_as_percent_of_the_mean_size": 10.7, "mean_absolute_difference_in_changes_between_members_as_percent_of_their_mean_size": 63.0}, "PBE0-D4 against rev-vdW-DF2": {"on_each_member's_sign": {"agree": 3, "disagree": 0}, "on_each_pair's_order": {"agree": 2, "disagree": 1}, "mean_difference": -49.7, "mean_absolute_difference_as_percent_of_the_mean_size": 12.8, "mean_absolute_difference_in_changes_between_members_as_percent_of_their_mean_size": 31.9}}}]}